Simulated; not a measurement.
{"property": "adsorption energy", "adsorbate": "Ti(OMe)4", "adsorbate_name": "tetramethoxotitanium", "adsorbate_formula": "C4H12O4Ti", "surface": "bare NiSi(010), in the setting Pnma, whose b is the shortest axis", "series": ["Adsorption of compounds of Ti on bare NiSi(010), in the setting Pnma, whose b is the shortest axis, changing the ligands", "Adsorption of Ti(OMe)4 on bare silicides and aluminides, changing the compound"], "definition": "The energy of the slab with one adsorbate, less those of the relaxed clean slab and the free adsorbate, so that a negative one means binding. It has no zero-point, thermal or spin–orbit term.", "method": "Plane-wave PAW DFT, with a dipole correction and Gaussian smearing of 0.2 eV, extrapolated to none. r²SCAN+rVV10 relaxed the slabs at a cutoff of 570 eV with a shifted 2×2 mesh, and their energies are single points with a shifted 3×3 mesh. rev-vdW-DF2 and vdW-DF2 each relaxed the lowest structure and its references again, with no search of its own (so a looser form may be lower in it) and with the slab scaled to its own lattice, at 510 eV (570 for vdW-DF2). The free adsorbate is in a box, at Γ with 0.01 eV of smearing, relaxed from a conformer that the learned potential OrbMol chose. The DFT code's cutoffs are the middle of a smooth edge, and its single points have its search for lower electronic states. The slab's runs have no spin, and that with the adsorbate was tested for a magnetic state.", "slab": "The slab was cut from the bulk crystal, with 5 atomic layers. The lowest 2 are held at the bulk's places. Its cell has 40 Ni and 40 Si, and one adsorbate on one side, which is 0.89 per nm².", "search": "The learned potential PET-MAD with D3 and another learned potential proposed poses from 240 starts and 48 further moves. DFT took a few steps in 10 trials, and went on to relax 3. The search was for the whole molecule, and didn't look for its reactions, whose products may lie much lower. Starts were put in contact, so a barrier may lie between the gas and a structure here.", "known_errors": "This sort of face wasn't checked against measurements. On others r²SCAN+rVV10 mostly bound small adsorbates too strongly, with mean errors of 23% for atoms, radicals and CO on bare metals, 31% for other molecules there and 41% on bare conducting compounds. Against the RPA on its own structures, on Cu, Ru, Mo and TiN, r²SCAN+rVV10 bound molecules more strongly by 0.42 eV on average (44%, in 38 cases), and atoms and radicals by 0.45 eV (12%, in 17). rev-vdW-DF2 did so by 21% and 13%. In 70 random cases, two searches that were at least as thorough as this one differed by over 0.05 eV in five (by up to 1.2 eV, or about 50%), and in a sixth only one of them found a minimum with the molecule whole. So a lower structure is missed in a few per cent or more. In 25 cases, 1.3 to 2 times the area moved the energy by 0.02 eV on average (1%), and 0.19 at most. On ten metallic faces two more held layers moved CO's and O's energies by 0.06 eV on average (2%), and by 0.13 at most.", "notes": ["This five-layer slab takes a (1×2) distortion of up to 0.5 Å, which is calculated and not a measured one, and an adsorbate can change it.", "The energies count from a single molecule, but its vapour can be largely dimers or larger clusters, from which it would bind less strongly.", "The energies here count from a higher, metastable form."], "doubts": ["Some of these results are doubtful; see the notes after them."], "adsorption_energy_eV": {"r²SCAN+rVV10": -3.63, "rev-vdW-DF2": -3.04, "vdW-DF2": -1.71}, "agreement": "The 3 functionals agree on the sign. They span 1.92 eV, or 53% of r²SCAN+rVV10's value.", "in_r²SCAN+rVV10": {"geometry": {"about": "A bond here is a distance within 0.4 Å of the sum of two covalent radii, or 0.3 Å with H.", "binding": "Its Ti is bonded to 2 Ni of the surface; 3 of its O are each bonded to 1 Si of the surface.", "bonds_to_the_surface": {"adsorbate Ti (which had bonds to 4 O) to surface Ni": {"ang": [2.36, 3.23], "bond_index_ICOBI": [0.57, 0.07]}, "adsorbate O (which had bonds to 1 C and 1 Ti) to surface Si": {"ang": [1.73, 1.75, 1.75], "bond_index_ICOBI": [0.6, 0.58, 0.57]}}, "height_of_its_lowest_Ti_over_the_outermost_Ni_and_Si_ang": 1.64, "its_most_changed_bonds_free_and_adsorbed_ang": {"Ti–O": [[1.804, 2.209], [1.804, 2.088], [1.804, 2.063], [1.804, 1.772]], "C–O": [[1.401, 1.437], [1.401, 1.434], [1.401, 1.432], [1.401, 1.408]]}, "largest_move_in_the_slab_but_for_H_ang": {"Ni": 0.12}, "shortest_distance_to_its_periodic_images_ang": 2.59}, "parts_of_the_energy_eV": {"straining_the_slab": 0.15, "straining_the_adsorbate": 4.24, "between_its_periodic_images_without_the_slab": -0.02, "joining_the_two_in_those_shapes": -8.0}, "rVV10's_term_within_the_whole_eV": -0.86, "bader_charges_e": {"net_on_the_adsorbate's_atoms": -1.1, "at_its_closest_bonds_before_and_after": {"adsorbate O (which had bonds to 1 C and 1 Ti)": [-1.17, -1.4], "surface Si": [0.27, 0.92], "adsorbate Ti (which had bonds to 4 O)": [2.26, 1.91], "surface Ni": [-0.53, -0.78]}}, "dipole_of_the_free_adsorbate_debye": 0.04, "work_function_clean_and_covered_eV": [4.81, 3.25], "d_band_centre_of_the_clean_site_from_the_fermi_level_eV": {"Ni": -1.97}, "other_relaxed_structures": [{"binding": "Its Ti is bonded to 2 Ni of the surface; 3 of its O are each bonded to 1 Si of the surface.", "closest_bonds": ["adsorbate Ti (which had bonds to 4 O) to surface Ni, 2.38 Å", "adsorbate O (which had bonds to 1 C and 1 Ti) to surface Si, 1.73 Å"], "energy_from_the_same_zero_eV": -3.56}, {"binding": "Its Ti is bonded to 1 Ni and 1 Si of the surface; 2 of its O are each bonded to 1 Si of the surface; 1 of its O is bonded to 1 Ni of the surface.", "closest_bonds": ["adsorbate Ti (which had bonds to 4 O) to surface Si, 2.58 Å", "adsorbate O (which had bonds to 1 C and 1 Ti) to surface Si, 1.75 Å"], "energy_from_the_same_zero_eV": -3.46}], "structure": {"about": "In Å, from the slab's nearest atom, with z along the outward normal.", "cell_ang": [[10.179, 0.0, 0.0], [0.0, 11.095, 0.0], [0.0, 0.0, 31.0]], "adsorbate": ["Ti -2.36 0.07 1.55", "C 0.66 0.07 2.68", "O -0.20 0.53 1.64", "H 0.21 0.33 3.64", "H 0.80 -1.02 2.61", "H 1.63 0.56 2.57", "C -4.99 1.43 2.46", "O -4.41 0.45 1.59", "H -4.92 2.43 2.00", "H -4.45 1.41 3.40", "H -6.04 1.19 2.63", "C -1.96 -2.18 3.57", "O -2.25 -0.92 3.01", "H -2.87 -2.78 3.61", "H -1.57 -2.04 4.58", "H -1.22 -2.70 2.95", "C -1.63 2.89 2.60", "O -2.28 2.13 1.57", "H -0.56 2.98 2.38", "H -1.77 2.35 3.55", "H -2.08 3.88 2.66"], "nearest_atoms_of_the_slab": ["Si 0.00 0.00 0.00", "Si -2.56 2.79 -0.03", "Si -5.10 0.02 0.04", "Ni -1.71 -1.40 -0.19", "Ni -4.28 4.20 -0.11", "Ni 0.84 4.15 -0.06", "Ni 0.87 -2.18 -0.24", "Ni -1.68 4.95 -0.21", "Ni -4.17 -2.16 -0.20", "Ni -1.59 1.07 -1.43", "Si -3.26 -0.51 -1.54", "Ni -4.13 1.67 -1.43", "Si -7.64 2.73 0.05", "Ni 0.96 1.65 -1.43", "Ni -6.80 -1.44 -0.08", "Si -2.38 -3.65 -0.18", "Si -0.64 3.27 -1.48", "Si -5.78 3.29 -1.51", "Ni -6.67 1.09 -1.34", "Ni -6.76 4.92 -0.13"]}}, "as_the_other_functionals_relaxed_it": {"rev-vdW-DF2": {"lattice_longer_by_percent": 0.9, "binding": "Its Ti is bonded to 2 Ni of the surface; 3 of its O are each bonded to 1 Si of the surface. Within the slab 4 Ni–Si bonds formed.", "bond_from_its_Ti_to_Ni_ang": 2.39, "clean_slab's_largest_move_from_r²SCAN+rVV10's_scaled_one_ang": 0.5}, "vdW-DF2": {"lattice_longer_by_percent": 4.0, "binding": "Its Ti is bonded to 1 Ni of the surface; 3 of its O are each bonded to 1 Si of the surface.", "bond_from_its_Ti_to_Ni_ang": 2.39, "clean_slab's_largest_move_from_r²SCAN+rVV10's_scaled_one_ang": 0.5}}, "orbital_levels_from_the_vacuum_eV": {"about": "An empty level within 1.2 eV of the vacuum is left out.", "r²SCAN+rVV10": {"free_adsorbate": {"highest_filled": -6.44, "lowest_empty": -1.54}}}, "notes_on_the_results": {"doubts": ["In rev-vdW-DF2 an atom of the slab far from the adsorbate moved by 0.4 Å, so that value may depend on the size of the cell, and compare two forms of the slab.", "It counts as whole, but has 1 Ti–O bond stretched by over 18%, and so has gone part of the way to a reaction."]}, "runs_below": "They are those on the slab with its adsorbate, and any that ran out of memory. The references' had like inputs, and are left out with their warnings. The first steps were stopped after six on purpose, which the DFT code can call a failure.", "run_times": ["run in the DFT code that needed more memory: 54 s on 8 vCPUs (AMD EPYC).", "relaxations with a learned potential, and not DFT (101 atoms): 49 s on one shared H100.", "search for poses with the learned potential PET-MAD-S 1.6.0 and D3 (101 atoms): 1,350 s on 16 vCPUs (AMD EPYC).", "r²SCAN+rVV10 first steps from several poses in the DFT code, 3 runs (101 atoms): 479 to 1,180 s each on 8 vCPUs (AMD EPYC).", "r²SCAN+rVV10 relaxation, 3 runs (101 atoms): 650 to 1,371 s each on 8 vCPUs (AMD EPYC, Intel Xeon).", "r²SCAN+rVV10 single point (101 atoms): 3,803 s on 16 vCPUs (Intel Xeon).", "r²SCAN+rVV10 single point, 2 runs (101 atoms): 386 to 937 s each on 8 vCPUs (AMD EPYC, Intel Xeon).", "rev-vdW-DF2 relaxation (101 atoms): 796 s on 8 vCPUs (Intel Xeon).", "rev-vdW-DF2 single point (101 atoms): 81 s on 8 vCPUs (AMD EPYC).", "vdW-DF2 relaxation (101 atoms): 829 s on 8 vCPUs (AMD EPYC).", "vdW-DF2 single point (101 atoms): 66 s on 16 vCPUs (AMD EPYC)."]}